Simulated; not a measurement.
{"formula": "SrZn3In9", "space_group": "C2/m", "property": "relaxed structure and formation energy", "method": {"name": "r²SCAN", "program": "dft", "known_error": "On alloys and other crystals with few anions or none in our tests, it missed measured formation enthalpies by 0.05 eV per atom and volumes by 1.5% on average. Its competing phases and elements may have used any of our builds. Put on one zero, their energies agreed within 0.13 meV per atom in nine of ten, but about one magnetic run in fifty ended in another state."}, "notes": ["The hull is built from a list of measured and predicted phases of these elements, in the same method. Most of those were relaxed by a learned potential and then loosely by DFT, which in a few left the potential's cell as it was.", "The states at the Fermi level are averaged over about 0.1 eV.", "A label such as Zn1 counts that element's sites, in the structure's order.", "The formation energy is relative to fcc Sr (ferromagnetic in r²SCAN, unlike the real metal; the moments lower that metal by about 8 meV per Sr atom), hcp Zn and tetragonal In.", "Our list of phases has no other structure of this formula, so none was compared."], "values": {"formation_energy_eV_per_atom": -0.091, "energy_above_hull_meV_per_atom": 86, "cohesive_energy_eV_per_atom": 2.23, "band_gap_eV": 0.0, "states_at_fermi_level_per_eV_per_atom": 0.38, "unenhanced_sommerfeld_coefficient_mJ_per_K2_per_mol_of_atoms": 0.89, "density_g_per_cm3": 6.87, "volume_Å3_per_atom": 24.47, "magnetic_order": "none", "dimensions_of_bonding": 3, "is_polar": false, "nearest_neighbours_Å": {"Zn–In": 2.79, "Zn–Zn": 2.79, "Sr–In": 3.64}, "neighbours": {"Sr": "14 In at 3.64 to 3.83 Å and 2 Zn at 3.71 Å", "Zn1": "6 In (2 at 2.79 and 4 at 2.96 Å) and 2 Sr at 3.71 Å [4 more In at 3.59 Å]", "Zn2": "2 Zn at 2.79 Å and 8 In at 2.91 to 3.09 Å", "In1": "2 Zn at 2.79 Å (180° apart), 8 In (4 at 3.12 and 4 at 3.49 Å) and 2 Sr at 3.64 Å [distorted icosahedron]", "In2": "3 Zn (1 at 2.96, 1 at 3.03 and 1 at 3.09 Å), 6 In at 2.99 to 3.50 Å and 2 Sr at 3.65 and 3.75 Å", "In3": "2 Zn at 2.91 and 2.93 Å, 10 In at 3.09 to 3.75 Å and 1 Sr at 3.83 Å [1 more Zn at 3.59 Å]"}, "lowest_mixture_of_other_formulas": [{"formula": "SrIn6", "space_group": "P4/nbm", "share_of_atoms": 0.412, "formation_energy_eV_per_atom": -0.297, "structure_is_from": "Alexandria"}, {"formula": "In", "share_of_atoms": 0.339}, {"formula": "Sr4Zn51", "space_group": "R-3", "share_of_atoms": 0.249, "formation_energy_eV_per_atom": -0.219, "structure_is_from": "the Materials Project"}], "energy_above_that_mixture_meV_per_atom": 86}, "structure": {"cell": {"a": 5.589, "b": 16.755, "c": 7.273, "beta": 110.87}, "sites": [["Sr", "2a", 0, 0, 0], ["Zn", "2d", 0, 0.5, 0.5], ["Zn", "4e", 0.25, 0.25, 0], ["In", "2c", 0, 0, 0.5], ["In", "8j", 0.0904, 0.3858, 0.2202], ["In", "8j", 0.1528, 0.1828, 0.3393]], "relaxed_in": "r²SCAN", "before_relaxation": {"source": "a calculated one from the Alexandria database", "space_group": "C2/m", "cell": {"a": 5.744, "b": 15.129, "c": 7.86, "beta": 105.57}, "sites": [["Sr", "2a", 0, 0, 0], ["Zn", "2d", 0, 0.5, 0.5], ["Zn", "4e", 0.25, 0.25, 0], ["In", "2c", 0, 0, 0.5], ["In", "8j", 0.0911, 0.3908, 0.208], ["In", "8j", 0.1587, 0.1819, 0.3428]]}}, "notes_on_the_results": {"notes": ["DFT reaches this structure both by itself and after a learned potential has taken the relaxation's first steps. No distortion of lower symmetry was looked for, except any that an order of spins or orbitals brings, so the crystal may be unstable against one.", "No moments survive from a start with parallel spins."]}, "run_times": {"relaxation_and_ground_state": ["The learned potential PET-MAD, first guess at the structure, which DFT may not use (13 atoms): 20 s on 4 vCPUs (AMD EPYC).", "r²SCAN single point, 3 runs (13 atoms): from 30 s (36 k-points, spin-polarised) to 38 s (120 k-points, light settings) on 4 vCPUs (Intel Xeon), summing to 99 s.", "r²SCAN single point, 2 runs (13 atoms): 13 s (270 k-points) and 20 s (120 k-points, spin-polarised, light settings) on 16 vCPUs.", "r²SCAN relaxation, 6 runs (13 atoms): from 11 s (48 k-points, 2 steps) to 33 s (160 k-points, 8 steps) on 16 vCPUs, summing to 2.1 min.", "r²SCAN single point with band energies (13 atoms, 160 k-points, bands at 204 k-points): 23 s on 16 vCPUs (AMD EPYC).", "Together these used 57 vCPU-minutes."]}}